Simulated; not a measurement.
{"formula": "C3H4EuN4O3", "space_group": "P2_1/c", "property": "refractive index and optical absorption", "method": {"name": "r²SCAN+rVV10 by independent particles, moved to HSE06's gap, without excitons, local fields, phonons or spin–orbit coupling", "program": "dft", "known_error": "We have no test on magnets, and in our tests on 54 other crystals with direct gaps over 1.2 eV, it missed the refractive index measured below the gap by 3% on average."}, "notes": ["The onsets share the error of HSE06's gap. In our tests on three rock-salt chalcogenides of divalent europium, HSE06's gap was 1 to 1.5 eV narrower than the measured one, and we have no test on its other compounds.", "The remaining notes are on the crystal's structure and ground state.", "r²SCAN can make the volume of a compound of divalent Eu 5% too small.", "r²SCAN puts europium's filled 4f states too high, so the real gap may be much wider than r²SCAN's.", "r²SCAN+rVV10 can choose the wrong magnetic order, or give one to a crystal that really has none."], "caution": "Some of these results are doubtful; see the notes after them.", "values": {"refractive_index_at_long_wavelengths": 1.67, "electronic_permittivity": 2.77, "refractive_index_at_589_nm": 1.7, "refractive_index_at_589_nm_by_polarisation": {"along b": 1.61, "nearly perpendicular to the bc plane": 1.63, "at 3° from c": 1.85}, "birefringence_at_long_wavelengths": 0.241, "birefringence_at_589_nm": 0.245, "abbe_number": 21, "onset_of_direct_absorption_at_1_per_μm_eV": 3.19, "onset_above_band_gap_eV": 0.4, "onset_of_direct_absorption_at_10_per_μm_eV": 3.71, "direct_absorption_at_589_nm_per_μm": 0, "efficiency_of_an_ideal_solar_cell_0.5_μm_thick_by_direct_absorption_percent": 3.5}, "structure": {"cell": {"a": 7.723, "b": 6.994, "c": 12.868, "beta": 99.23}, "sites": [["Eu", "4e", 0.0071, 0.223, 0.1957], ["C", "4e", 0.1575, 0.6322, 0.0748], ["C", "4e", 0.1809, 0.13, 0.9605], ["C", "4e", 0.3861, 0.5531, 0.7883], ["O", "4e", 0.1775, 0.7131, 0.9946], ["O", "4e", 0.2212, 0.5339, 0.7705], ["O", "4e", 0.2144, 0.1601, 0.0542], ["N", "4e", 0.1401, 0.5518, 0.1538], ["N", "4e", 0.1489, 0.0998, 0.8687], ["N", "4e", 0.4691, 0.5903, 0.8862], ["N", "4e", 0.4815, 0.538, 0.7105], ["H", "4e", 0.3924, 0.6257, 0.94], ["H", "4e", 0.3859, 0.0301, 0.7747], ["H", "4e", 0.4045, 0.1338, 0.6016], ["H", "4e", 0.417, 0.005, 0.1399]], "relaxed_in": "r²SCAN+rVV10", "starting_structure": "a calculated one from the Open Quantum Materials Database"}, "ground_state": {"method": "r²SCAN+rVV10", "program": "dft", "energy_above_hull_meV_per_atom": 79, "magnetic_order": "ferromagnetic", "kind_of_order_is_decided_in_this_method": false}, "notes_on_the_results": {"notes": ["Every transition is moved up by 2.16 eV, which makes the least direct gap 2.80 eV, as in HSE06. That is also its band gap.", "The transition across r²SCAN+rVV10's least direct gap, at Γ, is forbidden or nearly so: its Kane energy 2|p|²/m is under 0.01 eV. No transition at that point up to 3.0 eV higher has a mean Kane energy of 1 eV.", "Direct absorption that is under 1 per μm, but can still matter in a thick piece, begins at the least direct gap of 2.80 eV.", "Some polarisation reaches 1 per μm at 3.08 eV, and at 3.35 eV all of them do, a spread of 0.27 eV. The first polarisation lies along b and the last nearly perpendicular to the ab plane, 90° apart.", "Up to 10 eV, the mean ε₂, smoothed by 0.1 eV, has peaks of 0.88 at 3.8 eV and 0.70 at 4.8 eV.", "Sunlight (AM1.5G) offers 3.1 mA/cm² above the band gap of 2.80 eV, of which a film 500 nm thick on a mirror, with no reflection at its front, absorbs 1.5. With only the radiative loss of a perfect absorber with that gap, a film's efficiency would be 3.5%. That is as uncertain as the absorption near the edge.", "The shift exceeds the gap that it corrects, so the strength of the absorption near the edge is uncertain. Where that absorption is strong, the index is uncertain too, even at long wavelengths. In a magnet one shift for all transitions is crude, and those within an ion's own shell, which colour many such crystals, are missing. Local fields would lower the index and the absorption most for light polarised perpendicular to its layers. In our tests on four layered semiconductors, that index less the one within the layers was 0.2 to 0.6 too high, so a large birefringence may be half the real one, and a small one many times too small or of the wrong sign. r²SCAN+rVV10 misplaces the f levels of Eu, so the transitions from or to them are unreliable.", "The remaining notes are on the crystal's structure and ground state.", "The magnetic order is undecided, since the lowest states are too close to rank with confidence."]}, "run_times": {"this_property": ["HSE06 single point with band energies (60 atoms, 12 k-points, bands at 6 k-points, spin-polarised): 72 s on 32 vCPUs (AMD EPYC).", "r²SCAN+rVV10 single point with independent-particle optics (60 atoms, 64 k-points, 361 bands, k·p interpolation between the k-points, spin-polarised): 3.6 min on 16 vCPUs (AMD EPYC).", "r²SCAN+rVV10 single point with independent-particle optics (60 atoms, 64 k-points, 1 k-point for the optics, 122 empty bands, spin-polarised): 2.5 min on 16 vCPUs (AMD EPYC).", "Together these used 2.3 vCPU-hours."]}}